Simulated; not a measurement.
{"formula": "LiCrGe2O6", "space_group": "P2_1/c", "property": "relaxed structure and ground state", "method": {"name": "r²SCAN0", "program": "dft", "in_general": "The crystal is relaxed with density functional theory in a plane-wave PAW code, using r²SCAN0, a hybrid of r²SCAN with a quarter of exact exchange, with spin. DFT starts from a learned potential's guess (PET-MAD or PET-OMat) where that lies near the starting structure, and from the starting structure too where the guess goes far. A few collinear magnetic orders are tried wherever a moment survives, and the relaxation keeps the starting symmetry unless such an order lowers it. All this is at 0 K, for perfectly ordered crystals, without zero-point energy, spin–orbit coupling, a Hubbard U or long-range dispersion forces. Here r²SCAN relaxes each crystal first and searches its magnetic orders. r²SCAN0 then relaxes it again on a coarser k-mesh, and its energy is corrected to the usual mesh by the change that r²SCAN shows between the two. In HSE06, where we tested it, that leaves an error of about 2 meV per atom in an insulator, and up to 20 in a metal. Where both functionals give a crystal no moments and a gap of over 0.15 eV, and r²SCAN shows that the coarser mesh displaces its structure, that is corrected in the same way."}, "structure": {"cell": {"a": 9.459, "b": 8.695, "c": 5.319, "beta": 103}, "sites": [["Li", "4e", 0.2441, 0.0086, 0.4628], ["Cr", "4e", 0.2486, 0.6597, 0.4607], ["Ge", "4e", 0.0547, 0.1586, 0.8243], ["Ge", "4e", 0.4523, 0.1559, 0.2296], ["O", "4e", 0.112, 0.1886, 0.1567], ["O", "4e", 0.1325, 0.5056, 0.2449], ["O", "4e", 0.1356, 0.6683, 0.7403], ["O", "4e", 0.3583, 0.6678, 0.184], ["O", "4e", 0.3827, 0.2084, 0.495], ["O", "4e", 0.3843, 0.5243, 0.6697]], "relaxed_in": "r²SCAN0", "starting_structure": "a measured one from the Crystallography Open Database", "before_relaxation": {"space_group": "P2_1/c", "cell": {"a": 9.52, "b": 8.719, "c": 5.341, "beta": 103.15}, "sites": [["Li", "4e", 0.2429, 0.0141, 0.4639], ["Cr", "4e", 0.2487, 0.6599, 0.4614], ["Ge", "4e", 0.0542, 0.1584, 0.8246], ["Ge", "4e", 0.4532, 0.1556, 0.2266], ["O", "4e", 0.1129, 0.1891, 0.1577], ["O", "4e", 0.1308, 0.5072, 0.2447], ["O", "4e", 0.1359, 0.6679, 0.7409], ["O", "4e", 0.3573, 0.6675, 0.1841], ["O", "4e", 0.3824, 0.2094, 0.4903], ["O", "4e", 0.3858, 0.5259, 0.6688]]}}, "values": {"volume_Å3_per_atom": 10.66, "density_g_per_cm3": 4.68, "formation_energy_eV_per_atom": -2.137, "band_gap_eV": 6.23, "least_direct_gap_eV": 6.39, "magnetic_order": "ferromagnetic", "net_spin_moment_μB_per_formula_unit": 3.0, "largest_atomic_spin_moment_μB": 2.42}, "measured": ["Measured at 295 K: a = 9.520 Å, b = 8.719 Å, c = 5.341 Å and β = 103.15° (Redhammer et al., Acta Crystallographica C, 2008; COD 2016855). The relaxed volume is 1.3% smaller. In the measured cell, the relaxed fractional coordinates put every atom within 0.05 Å of its measured place."], "notes_on_the_results": {"notes": ["Relaxed LiCrGe₂O₆: space group P2_1/c, 40 atoms in the primitive cell, 10.66 Å³ per atom, 4.68 g/cm³", "Neighbours: Li has 6 O at 2.02 to 2.40 Å [LiO₆ octahedron, uneven bonds, angles 74 to 114°]. Cr has 6 O at 1.90 to 2.05 Å [CrO₆ octahedron, angles 80 to 98°]. Ge1 and Ge2 have 4 O at 1.70 to 1.76 Å [GeO₄ tetrahedron, angles 101 to 118°]. O1 and O5 have 2 Ge at 1.74 to 1.75 Å (125 to 127° apart) and 1 Li at 2.16 to 2.40 Å. O2 has 1 Ge at 1.70 Å, 1 Cr at 1.94 Å and 1 Li at 2.02 Å. O3 and O4 have 1 Ge at 1.75 to 1.76 Å, 2 Cr at 1.98 to 2.05 Å and 1 Li at 2.07 to 2.08 Å. O6 has 1 Ge at 1.70 Å, 1 Cr at 1.90 Å (Ge–O–Cr 149°) and 1 Li at 2.28 Å. The shortest Li–Ge distance is 2.86 Å, Li–Cr 3.02 Å, Cr–Cr 3.09 Å, Ge–Ge 3.10 Å and Cr–Ge 3.21 Å.", "Formation energy: −2.137 eV per atom, from bcc Li (space group Im-3m), antiferromagnetic bcc Cr (space group Im-3m), Ge (space group Fd-3m) and O₂ molecules.", "Magnetism: undecided, since r²SCAN0 can't rank its best parallel and opposed orders. The results here are for the one that is ferromagnetic, with a net moment of 3.00 μB per formula unit (μ₀M = 0.328 T). The moments within atomic spheres, whose radii are about 0.4 of each atom's shortest bond and so grow with it, are Cr 2.42 μB. r²SCAN searched the magnetic orders from 15 collinear starts, and its best with opposed spins was then relaxed in r²SCAN0, as were parallel spins. In r²SCAN0 it lies 0.3 meV per Cr below them, which is too little to rank them. In r²SCAN itself, the best order with opposed spins lies 0.4 meV per Cr below parallel spins.", "r²SCAN had relaxed the crystal to 10.83 Å³ per atom.", "Band gap (r²SCAN0): 6.23 eV, indirect, from a point near k = (0.5, 0.42, 0) to a point near k = (0.37, 0, −0.4). Both edges belong to the majority spin. The least direct gap within one spin is 6.39 eV, at a point near k = (0.37, 0, −0.4). On this structure r²SCAN's gap is 2.76 eV, and its least direct gap within one spin is 2.83 eV. Here k is in the reciprocal axes of the conventional cell."]}, "run_times": {"this_calculation": ["r²SCAN single point, 25 runs (spin-polarised): from 7 s (40 atoms, 16 k-points, light settings) to 1.8 min (80 atoms, 60 k-points) on 16 vCPUs, summing to 16 min.", "r²SCAN single point, 2 runs (40 atoms): 13 s (16 k-points, light settings) and 30 s (8 k-points, spin-polarised) on 4 vCPUs.", "r²SCAN relaxation, 2 runs (spin-polarised): 38 s (40 atoms, 24 k-points, 6 steps) and 6.2 min (80 atoms, 60 k-points, 5 steps) on 16 vCPUs (Intel Xeon).", "r²SCAN0 single point (40 atoms, 8 k-points, spin-polarised): 77 s on 16 vCPUs (AMD EPYC).", "r²SCAN0 single point (80 atoms, 4 k-points, spin-polarised): 47 s on 32 vCPUs (AMD EPYC).", "PBEsol+U single point (40 atoms, 6 k-points, spin-polarised): 16 s on 4 vCPUs (Intel Xeon).", "PBEsol+U single point (80 atoms, 6 k-points, spin-polarised): 17 s on 16 vCPUs (AMD EPYC).", "r²SCAN0 single point (40 atoms, 8 k-points, spin-polarised): 5.2 min on 16 vCPUs (Intel Xeon).", "r²SCAN0 single point (80 atoms, 4 k-points, spin-polarised): 6.4 min on 32 vCPUs (AMD EPYC).", "r²SCAN0 relaxation (80 atoms, 4 k-points, spin-polarised, 5 steps): 5.0 min on 32 vCPUs (AMD EPYC).", "r²SCAN0 relaxation (40 atoms, 8 k-points, spin-polarised, 5 steps): 3.2 min on 16 vCPUs (Intel Xeon).", "r²SCAN single point with band energies, 3 runs (40 atoms, 96 k-points, spin-polarised): from 38 s (bands at 23 k-points) to 56 s (bands at 68 k-points) on 16 vCPUs (AMD EPYC), summing to 2.4 min.", "r²SCAN0 single point with band energies (40 atoms, 20 k-points, bands at 2 k-points, spin-polarised): 2.5 min on 16 vCPUs (AMD EPYC).", "Together these used 17 vCPU-hours."]}}